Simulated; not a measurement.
{"material": "amorphous Zn₆₇Ge₂₈Al₅ oxide", "nominal_atomic_percent": {"Al": 2.17, "Ge": 12.15, "O": 56.62, "Zn": 29.07}, "how_its_cells_were_made": "The learned potential PET-MAD-S 1.6 cooled 6 melts of about 98 atoms (starting temperature 3100 to 3500 K) at 67 to 76 K/ps, with its pressure corrected to DFT's, to 45% of their starting temperature, and then to 300 K in a few ps. VASP, in r²SCAN+rVV10 without spin, then relaxed each glass's atoms and volume at 0 K. Springs kept the hot anions from pairing. So fast a quench leaves more disorder than a real glass has, and the composition may really crystallise or unmix.", "cell": "Number 4 of 6. One cell's values scatter about the glass's.", "atoms_in_the_cell": {"Al": 2, "Ge": 12, "O": 56, "Zn": 29}, "structure": {"method": "A learned potential's quench, last relaxed in r²SCAN+rVV10 by our DFT code.", "cubic_cell_side_angstrom": 10.599, "positions_angstrom": {"Al": [[9.39, 10.05, 9.89], [0.89, 7.78, 2.46]], "Ge": [[1.35, 2.57, 3.51], [6.91, 8.26, 0.33], [1.91, 5.39, 4.67], [0.44, 7.66, 7.99], [7.95, 6.93, 2.74], [2.66, 8.33, 5.82], [5.65, 5.45, 7.29], [7.35, 1.87, 10.27], [7.64, 10.27, 5.97], [0.45, 1.92, 8.57], [4.47, 5.1, 1.11], [6.17, 9.84, 2.97]], "O": [[0.66, 2.71, 10.15], [8.6, 8.77, 0.51], [5.66, 6.04, 5.65], [3.13, 3.5, 8.83], [4.95, 8.69, 3.74], [4.36, 6.21, 8.24], [3.64, 6.58, 0.64], [6.47, 0.02, 4.67], [4.51, 9.87, 9.17], [6.82, 0.92, 7.02], [4.14, 8.63, 6.66], [7.52, 0.31, 2.34], [5.86, 2.94, 3.78], [7.16, 8.69, 6.55], [1.07, 6.19, 8.88], [5.73, 9.19, 1.2], [7.19, 5.72, 8.02], [9.24, 5.43, 10.14], [4.83, 0.52, 2.56], [8.13, 2.59, 1.08], [3.62, 3.54, 1.26], [9.67, 6.51, 7.22], [5.44, 3.68, 7.31], [9.63, 6.7, 2.24], [2.51, 3.87, 3.84], [9.71, 8.52, 8.84], [7.72, 0.2, 9.8], [2.32, 1.38, 2.72], [1.45, 6.17, 2.99], [0.68, 1.84, 4.96], [8.27, 3.68, 5.76], [7.83, 5.69, 3.95], [5.69, 4.63, 10.54], [3.75, 1.85, 5.57], [2.47, 4.83, 6.3], [0.74, 8.02, 0.69], [10.23, 0.16, 0.79], [4.87, 5.63, 2.74], [6.59, 8.16, 9.23], [2.93, 6.96, 4.78], [0.13, 4.93, 4.84], [0.94, 8.12, 6.32], [7.03, 6.71, 1.21], [1.95, 8.53, 8.71], [2.7, 0.58, 0.09], [10.53, 3.29, 7.6], [10.0, 0.58, 8.68], [5.59, 1.7, 10.26], [0.01, 3.16, 2.52], [2.46, 8.78, 2.33], [9.28, 0.02, 5.7], [10.54, 9.04, 3.26], [7.6, 8.54, 3.31], [2.21, 9.85, 5.01], [7.71, 3.08, 9.08], [1.91, 1.21, 7.83]], "Zn": [[4.97, 3.3, 9.31], [4.58, 0.14, 0.5], [1.46, 10.09, 1.1], [5.56, 1.6, 5.31], [10.06, 3.07, 5.72], [2.2, 7.3, 10.27], [7.45, 5.0, 9.95], [3.25, 10.24, 3.35], [0.08, 9.58, 5.04], [10.39, 5.04, 2.81], [5.62, 7.99, 5.43], [4.58, 8.07, 8.56], [4.11, 2.48, 2.87], [10.09, 4.89, 8.55], [8.05, 7.52, 7.93], [2.13, 0.95, 5.95], [2.62, 5.29, 8.19], [2.56, 2.56, 10.56], [6.19, 10.44, 8.56], [7.14, 2.12, 2.69], [7.43, 2.89, 7.22], [3.42, 3.2, 6.84], [9.74, 7.1, 0.18], [9.12, 9.85, 2.28], [8.94, 5.54, 5.66], [3.85, 7.37, 2.69], [6.03, 4.86, 4.14], [2.64, 10.35, 8.88], [10.07, 2.13, 0.96]]}}, "density": {"method": "The volume that VASP's r²SCAN+rVV10 gave after the learned potential's quench.", "known_error": "It was 4% from the measured density (root mean square) in 45 oxide glasses and dense films.", "g_per_cm3": 5.19}, "thermal_conductivity": {"method": "Calculated by the harmonic theory of Allen and Feldman, in r²SCAN+rVV10 without spin, by our plane-wave PAW DFT code. That relaxed the cell's atoms again at its volume, to 0.003 eV/Å, and found its force constants by perturbation theory, at 500 eV and Γ. They were interpolated to 4×4×4 wavevectors, with the long-ranged forces of the Born charges. A mode's diffusivity sums its couplings to the others by the heat flux, and we gave that sum's delta function a Gaussian's standard deviation of 1 meV, which is four spacings of the lower half of the modes. The modes have Bose–Einstein statistics, and the structure is frozen at every temperature. Anharmonicity, the long free paths of sound waves, any electrons' heat and a film's interfaces are left out.", "known_error": "It usually reads low, and it failed its check on films. For about 55 bulk oxide glasses at room temperature, it gave a median 0.8 of the measured value, and 0.65 to 1.1 for eight in ten. About a quarter of those were measured as diffusivities, which we multiplied by our own heat capacities. For 19 oxide and nitride films the median was 0.8 too, but that range was 0.5 to 1.6, and it predicted the changes between one laboratory's films no better than assuming none. In–Zn and In–Ga–Zn oxides read 0.45 to 0.75, and no oxide of Hf or Zr could be checked. Other temperatures are nearly unchecked, and the cold values can be much lower still, as Si₃N₄'s was at 100 K.", "cautions": ["Some of these results are doubtful; see the notes after them."], "at_300_k_w_per_m_k": 0.727, "along_x_y_and_z_at_300_k_w_per_m_k": [0.762, 0.709, 0.711], "by_temperature_w_per_m_k": {"100 K": 0.44, "150 K": 0.56, "200 K": 0.638, "250 K": 0.69, "300 K": 0.727, "400 K": 0.773, "500 K": 0.799, "600 K": 0.814}, "notes_on_the_results": {"cautions": ["In this cell, the Bragg reflections are near or over our limit for a glass, so there may be some crystalline order."]}}, "dielectric_response": {"method": "Perturbation theory in r²SCAN+rVV10 by our DFT code, on a shifted 2×2×2 mesh, with the ions' part from the harmonic modes at Γ. One soft mode can dominate that part in a cell.", "known_error": "These weren't themselves checked against measurements. In 356 oxide cells both constants were a median 2% above those of a method in VASP, whose static constant erred by about 25% against measured oxides. That one was 1.6 to 1.8 times too high for five of nine films with much La or Zr, and only 0.4 to 0.6 of the four highest measured constants, those of Nb₂O₅, SrTa₂O₆, LaLuO₃ and a bismuth borate.", "electronic_dielectric_constant": 3.69, "static_dielectric_constant": 16.1, "mean_born_charges_e": {"Al": 2.92, "Ge": 3.35, "O": -1.93, "Zn": 2.14}}, "run_times": ["r²SCAN+rVV10 relaxation, perturbation theory with a field and Allen–Feldman sums in our DFT code (99 atoms): 556 s on 16 vCPUs (AMD EPYC)."]}